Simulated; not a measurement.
{"formula": "Cd3PAt3", "space_group": "Pm", "property": "orbital make-up of the electronic states", "method": {"name": "r²SCAN+rVV10, with Löwdin's projections of the states", "program": "our DFT code", "known_error": "In our tests on 61 crystals, our DFT code and VASP agreed within 0.05 eV on a centre and 1 point on a share nine times in ten, but another choice of orbitals often changes a share by 10 to 60% of itself, and typically moves a centre by 0.1 eV, or by 0.3 for an early metal's d and 0.7 for a metal's p."}, "notes": ["Our DFT code projects the states on free atoms' orbitals, made orthogonal by Löwdin's method, and our own script averages over energy, so counts and shares are approximate.", "A shell's centre is the mean energy of the middle 80% of its filled states, over all its element's atoms, and its marks are the means around their 10% and 90% points. Its count includes its share of the bonds, so a formally empty shell has one too.", "In our tests against measurement (in arXiv:1505.05245 and arXiv:2007.11150), r²SCAN put the d states of Zn and Cd 1.6 to 3.2 eV too high.", "Energies are from the valence-band top, and states are counted down to −17 eV. A shell may have gaps between its marks, so its centre is a mean and needn't be a level. Weight in a distant band can pull a mark far out, and the centre too.", "The shares of the highest filled and the lowest empty state are means over any states that are degenerate with them. Those within 0.3 eV can differ, since a flatter band nearby can outweigh that state.", "These states are calculated without spin–orbit coupling, which would split At 6p, and could mix or swap the make-up of the band edges.", "The remaining notes are on the crystal's structure and ground state.", "Nearly all the compounds of At from which the hull is built are copies of like elements' compounds, so a missing competing phase is likelier than usual.", "Spin–orbit coupling, left out unless a result names it, is strong in At. In our r²SCAN tests it raised four astatides' formation energies by 0.2 eV per At atom, lowered KAtF₄'s by as much, and narrowed the astatides' gaps by up to 0.9 eV.", "The ground state's two gaps alone don't show whether spin–orbit coupling has inverted the bands.", "The gap in r²SCAN+rVV10 is typically 20 to 30% too narrow, by our tests.", "With spin–orbit coupling a gap in r²SCAN+rVV10 is usually too narrow, unless the bands are inverted, so it needn't be nearer the real one than the gap without."], "caution": "Some of these results are doubtful; see the notes after them.", "structure": {"cell": {"a": 7.417, "b": 4.475, "c": 7.8, "beta": 90.39}, "sites": [["Cd", "1a", 0, 0, 0], ["Cd", "1a", 0.4568, 0, 0.749], ["Cd", "1b", 0.0363, 0.5, 0.5939], ["P", "1a", 0.1243, 0, 0.7063], ["At", "1a", 0.6223, 0, 0.0854], ["At", "1b", 0.1515, 0.5, 0.2152], ["At", "1b", 0.626, 0.5, 0.5469]], "relaxed_in": "r²SCAN+rVV10", "starting_structure": "a guess, made by putting other elements into another crystal's structure, with its cell estimated from like compounds, by learned potentials and a fit to DFT's volumes"}, "values": {"filled_shells": {"Cd 4d": {"electrons_per_atom": 10.0, "centre_eV": -8.16, "lower_mark_eV": -8.4, "upper_mark_eV": -7.8}, "P 3p": {"electrons_per_atom": 4.6, "centre_eV": -1.58, "lower_mark_eV": -4.8, "upper_mark_eV": -0.4}, "At 6p": {"electrons_per_atom": 5.5, "centre_eV": -1.98, "lower_mark_eV": -3.8, "upper_mark_eV": -0.7}}, "shares_within_0.3_eV_of_the_valence_band_top_percent": {"P 3p": 48, "At 6p": 43, "Cd 4d": 4, "the rest": 5}, "shares_within_0.3_eV_of_the_conduction_band_bottom_percent": {"At 6p": 15, "P 3p": 3, "Cd 4d": 1, "the rest": 81}, "shares_of_the_highest_filled_state_percent": {"At 6p": 47, "P 3p": 43, "Cd 4d": 4, "the rest": 6}, "shares_of_the_lowest_empty_state_percent": {"At 6p": 12, "Cd 4d": 1, "the rest": 87}}, "ground_state": {"method": "r²SCAN+rVV10", "program": "our DFT code", "energy_above_hull_meV_per_atom": 9, "magnetic_order": "none"}, "notes_on_the_results": {"notes": ["At the conduction-band bottom the band is so light that few k-points lie near it, so the shares within 0.3 eV of it may be off by 10 points.", "The rest of the states lies in shells that aren't named, such as most elements' outer s, or in no orbital, as between the atoms. At the conduction-band bottom it is so large that the named shells are a poor description. Most metals' empty p shells aren't projected on, so their neighbours' counts and shares take in part of that weight."]}, "run_times": {"this_property": ["Our DFT code, r²SCAN+rVV10 single point with density of states (7 atoms, 96 k-points, 728-point k-mesh for the density of states): 55 s on 16 vCPUs (Intel Xeon)."]}}